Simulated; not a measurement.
{"material": "amorphous Ge₂₉As₁₆S₅₅", "family": "infrared chalcogenide glasses", "design": {"base": "S", "second": "Ge", "second_percent": 29, "third": "As", "third_percent": 16, "fourth": null, "fourth_percent": 0}, "nominal_atomic_percent": {"As": 16.0, "Ge": 29.0, "S": 55.0}, "method": "One cell of this glass, which learned potentials quenched from the melt and DFT then relaxed. One cell's values scatter about the glass's. The melts were cooled under a load, which was chosen to bring six trial glasses near their measured densities. So fast a quench leaves more disorder than a real glass has, and the composition may really crystallise or unmix. VASP then calculated the cells in r²SCAN+rVV10 at one k-point, without spin. A cell counts as relaxed if no force is over 0.15 eV/Å. A learned potential proposes how the ions follow a strain or a field, and directions in which it slides are pinned. That can leave one cell's modulus a fifth too high. The moduli are Voigt's averages, an upper bound. Neighbours are counted within 0.4 Å of the sum of their covalent radii but not across four-membered rings, and their means are over the atoms. The mean bond length averages each kind of bond's median. The formation energy is from the elements' crystals and molecules, whose runs had their own cutoff and k-meshes, with no correction. The electrons' responses are plain r²SCAN's. The spectrum is of independent electrons on a finer mesh, with the empty bands raised by HSE06's shift. Tauc's line is fitted where α is 100,000 to 400,000 per cm. The index is at 1550 nm, from that spectrum alone. The index leaves out the defects' absorption, below the Tauc gap or under 0.25 eV in r²SCAN. A nearly gapless cell's index can be a fifth from the others'.", "check_against_measurements": {"summary": "Against measurements on chalcogenide films and glasses, this method's mean error, and its root-mean-square error in a change, were: density 3% low and 4% (32 cases, and 1 with no value); Young's modulus 14% low and 20% (32 cases); index 7% high and 11% (18 cases); dielectric constant κ 4% high and 24% (8 cases, and 2 with no value); Tauc gap 22% low and 29% (27 cases). Over amorphous materials of all sorts, they were 1% high and 2% for 50 bond lengths, and 1% high and 13% for 53 coordination numbers. Between like materials the Tauc gap did no better than predicting no change. There were too few cases to judge dielectric constant κ. No formation energy or thermal conductivity was compared.", "properties": {"density": {"bar": "met", "least_change_taken_as_resolved": "10%"}, "Young's modulus": {"bar": "missed, with an error in a change of 20%, against a bar of 13% and 44% for predicting no change", "least_change_taken_as_resolved": "22%"}, "refractive index": {"bar": "missed, with an error in a change of 11%, against a bar of 3.5% and 22% for predicting no change", "least_change_taken_as_resolved": "13%"}, "mean bond length": {"bar": "missed, with an error in a change of 2.7% among films, against a bar of 2% and 22% for predicting no change", "least_change_taken_as_resolved": "4%"}, "mean coordination number": {"bar": "missed, with an error in a change of 13% (15% among films), against a bar of 10% and 69% for predicting no change", "least_change_taken_as_resolved": "17%"}}, "failed": {"Tauc gap, between like materials": "an error in a change of 29%, against a bar of 9% and 24% for predicting no change"}}, "atoms_in_the_cell": {"As": 16, "Ge": 29, "S": 55}, "density_g_per_cm3": 3.217, "youngs_modulus_gpa": 21.235, "mean_coordination": 2.72, "mean_bond_length_angstrom": 2.292, "formation_energy_ev_per_atom": -0.21, "static_dielectric_constant": 8.688, "refractive_index": 2.459, "tauc_gap_ev": 1.878, "bulk_modulus_gpa": 14.077, "shear_modulus_gpa": 8.504, "electronic_dielectric_constant": 5.776, "hse06_gap_between_levels_at_gamma_ev": 1.62, "failures": [], "structure_from_the_learned_potential": {"cubic_cell_side_angstrom": 13.68, "positions_angstrom": {"As": [[0.647, 11.55, 13.06], [12.874, 13.651, 6.592], [3.919, 1.323, 2.916], [2.869, 12.733, 2.777], [13.348, 11.78, 1.67], [0.228, 1.303, 13.391], [3.003, 1.302, 5.231], [3.521, 2.991, 10.964], [9.434, 7.787, 11.732], [0.885, 2.426, 4.558], [1.893, 2.693, 2.261], [1.234, 2.135, 10.3], [13.043, 0.533, 1.93], [10.903, 11.73, 1.264], [10.615, 7.388, 9.499], [10.946, 0.457, 0.573]], "Ge": [[12.255, 12.084, 8.348], [5.218, 6.17, 6.022], [6.778, 1.183, 9.728], [13.569, 9.19, 6.693], [12.886, 8.243, 3.942], [6.96, 12.443, 3.616], [2.92, 5.132, 4.473], [10.679, 3.087, 3.259], [6.699, 0.011, 0.206], [0.931, 6.887, 11.017], [13.202, 5.607, 1.499], [7.715, 6.433, 7.488], [5.741, 10.246, 0.605], [10.817, 1.238, 6.151], [8.586, 4.303, 12.018], [9.102, 12.666, 7.669], [10.398, 4.934, 9.153], [5.628, 12.279, 6.669], [9.963, 11.834, 5.425], [12.264, 12.253, 4.499], [3.949, 1.087, 8.378], [8.035, 4.51, 1.816], [8.707, 10.901, 12.637], [3.129, 9.099, 12.471], [0.178, 4.335, 9.8], [1.189, 10.127, 9.722], [5.838, 2.445, 13.434], [4.802, 11.314, 3.525], [10.425, 6.963, 2.083]], "S": [[3.217, 10.285, 10.59], [7.075, 11.929, 8.357], [6.395, 0.165, 5.297], [0.354, 12.184, 9.719], [10.813, 8.803, 3.319], [9.921, 0.21, 4.369], [9.142, 1.23, 7.647], [12.284, 4.103, 8.236], [0.166, 10.211, 4.713], [5.579, 6.354, 8.217], [0.634, 7.445, 2.528], [4.322, 0.838, 10.611], [10.227, 3.46, 10.824], [10.894, 10.739, 12.922], [7.81, 0.217, 2.12], [11.518, 5.409, 3.289], [1.812, 9.306, 7.757], [3.6, 2.687, 13.187], [8.293, 10.808, 4.374], [4.917, 12.333, 0.225], [5.329, 8.827, 12.676], [5.931, 4.126, 1.206], [3.465, 7.206, 5.107], [8.105, 13.056, 12.223], [2.805, 4.745, 2.299], [9.05, 8.098, 8.069], [8.679, 4.466, 7.808], [1.622, 5.931, 9.127], [11.295, 3.246, 5.5], [3.724, 12.671, 7.766], [12.914, 7.223, 5.957], [11.638, 6.931, 0.279], [4.835, 9.386, 2.419], [13.527, 8.832, 10.935], [8.227, 6.751, 1.773], [11.837, 9.968, 7.783], [8.468, 3.637, 3.749], [9.39, 3.616, 0.281], [13.099, 5.375, 11.639], [2.561, 6.943, 12.503], [1.854, 13.465, 13.08], [2.019, 2.179, 8.162], [7.219, 6.828, 5.345], [7.924, 10.246, 0.94], [8.234, 9.553, 10.928], [1.02, 4.479, 5.392], [10.358, 12.277, 9.509], [4.73, 4.097, 5.31], [4.884, 10.47, 5.603], [1.99, 12.984, 4.84], [12.155, 0.316, 12.337], [6.652, 3.202, 11.448], [2.143, 10.196, 0.448], [7.723, 6.289, 11.549], [5.773, 2.194, 7.885]]}}, "structure_relaxed_by_dft": {"cubic_cell_side_angstrom": 13.778, "positions_angstrom": {"As": [[0.63, 11.647, 13.161], [12.936, 13.715, 6.652], [3.983, 1.307, 2.986], [2.858, 12.848, 2.832], [13.454, 11.953, 1.677], [0.263, 1.295, 13.345], [3.083, 1.316, 5.319], [3.592, 3.005, 11.086], [9.56, 7.806, 11.828], [0.951, 2.418, 4.629], [1.928, 2.649, 2.303], [1.282, 2.188, 10.394], [13.123, 0.634, 1.807], [10.99, 11.905, 1.274], [10.708, 7.375, 9.571], [11.013, 0.5, 0.446]], "Ge": [[12.286, 12.179, 8.412], [5.251, 6.174, 6.066], [6.805, 1.179, 9.815], [13.641, 9.264, 6.758], [12.984, 8.321, 3.965], [6.998, 12.527, 3.645], [2.92, 5.167, 4.484], [10.769, 3.139, 3.287], [6.751, 13.763, 0.23], [0.915, 6.979, 11.041], [13.265, 5.594, 1.644], [7.763, 6.42, 7.574], [5.78, 10.337, 0.618], [10.912, 1.239, 6.154], [8.658, 4.328, 12.144], [9.147, 12.792, 7.694], [10.469, 4.928, 9.233], [5.657, 12.387, 6.706], [10.018, 11.96, 5.44], [12.347, 12.319, 4.552], [3.992, 1.112, 8.398], [8.086, 4.512, 1.857], [8.788, 10.952, 12.76], [3.143, 9.23, 12.531], [0.165, 4.378, 9.884], [1.163, 10.233, 9.793], [5.935, 2.443, 13.536], [4.816, 11.425, 3.527], [10.493, 6.992, 2.13]], "S": [[3.181, 10.48, 10.688], [7.096, 12.094, 8.418], [6.449, 0.173, 5.334], [0.329, 12.286, 9.734], [10.928, 8.9, 3.275], [10.014, 0.238, 4.352], [9.237, 1.268, 7.647], [12.352, 4.011, 8.351], [0.182, 10.278, 4.766], [5.615, 6.315, 8.273], [0.645, 7.464, 2.591], [4.38, 0.856, 10.665], [10.336, 3.518, 10.964], [10.985, 10.85, 13.053], [7.865, 0.204, 2.147], [11.56, 5.502, 3.433], [1.79, 9.376, 7.837], [3.675, 2.645, 13.3], [8.356, 10.897, 4.37], [4.938, 12.438, 0.308], [5.354, 8.948, 12.754], [5.979, 4.137, 1.221], [3.51, 7.237, 5.126], [8.115, 13.095, 12.312], [2.782, 4.723, 2.298], [9.137, 8.076, 8.135], [8.735, 4.441, 7.913], [1.518, 6.013, 9.115], [11.421, 3.265, 5.532], [3.746, 12.783, 7.804], [12.983, 7.3, 5.99], [11.696, 6.837, 0.318], [4.9, 9.462, 2.441], [13.604, 8.927, 11.015], [8.29, 6.765, 1.81], [11.896, 10.046, 7.848], [8.534, 3.648, 3.794], [9.413, 3.57, 0.315], [13.185, 5.459, 11.705], [2.64, 7.048, 12.429], [1.879, 13.552, 13.107], [2.086, 2.277, 8.253], [7.285, 6.807, 5.42], [7.974, 10.32, 0.963], [8.369, 9.582, 11.034], [1.009, 4.506, 5.4], [10.378, 12.395, 9.565], [4.715, 4.113, 5.32], [4.928, 10.575, 5.625], [2.006, 13.114, 4.917], [12.257, 0.288, 12.323], [6.724, 3.247, 11.544], [2.15, 10.284, 0.435], [7.811, 6.326, 11.682], [5.848, 2.182, 7.931]]}}, "run_times": ["melt and quench on a learned NEP in LAMMPS, and an anneal on PET-MAD-S 1.6, 6 runs (100 atoms): 772 to 1,557 s each on 4 vCPUs (AMD EPYC, Intel Xeon).", "r²SCAN+rVV10 relaxation in VASP, 6 runs (100 atoms): 372 to 7,553 s each on 16 vCPUs (AMD EPYC).", "r²SCAN response to a field in VASP, 2 runs (100 atoms): 2,012 to 3,920 s each on 16 vCPUs (AMD EPYC).", "r²SCAN+rVV10 force constants in VASP, 2 runs (100 atoms): 655 to 955 s each on 16 vCPUs (AMD EPYC).", "r²SCAN+rVV10 elastic constants in VASP, 6 runs (100 atoms): 788 to 4,052 s each on 16 vCPUs (AMD EPYC, Intel Xeon).", "HSE06 levels in VASP, 4 runs (100 atoms): 128 to 1,866 s each on 16 vCPUs (AMD EPYC).", "r²SCAN optical spectrum in VASP, 4 runs (100 atoms): 561 to 997 s each on 16 vCPUs (AMD EPYC).", "r²SCAN response to a field in VASP, with no result, 2 runs: 118 to 415 s each on 16 vCPUs (AMD EPYC)."]}